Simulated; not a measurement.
{"formula": "CaLaCo4B4", "space_group": "P4/mmm", "property": "dilute substitutional solute", "of": {"solute": "Ti"}, "method": {"name": "r²SCAN supercell, relaxed in a fixed cell and corrected for its strain", "program": "dft", "known_error": "In pure non-magnetic metals, plain r²SCAN missed 22 measured heats of solution by 0.13 eV on average and up to 0.5, 32 changes of volume by 0.6 Å³ and up to 3.8, with transition metals' the worst, and 18 bindings with a vacancy by 0.07 eV and up to 0.2, and all three heats at saturation were 0.3 to 0.7 eV too high; no compound was checked."}, "notes": ["One atom of Ti took the place of one of Ca or La or B or Co in a supercell of 80 atoms that repeats every 10.1 Å, and the atoms were relaxed in the fixed cell. Each of five unlike sites was calculated.", "An element's sites are numbered in the order in which the structure lists them.", "The remaining notes are on the crystal's structure and ground state.", "r²SCAN puts the magnetic metals Cr, Fe and Co too low in energy beside many of their compounds, so one that has been made can seem unstable, most of all where that element is among its competing phases."], "values": {"replaces": "Ca", "heat_of_solution_from_its_element_eV": 0.82, "chemical_potential_of_the_replaced_atom_for_that_heat_from_its_element_eV": -0.37, "heat_of_solution_at_saturation_eV": 2.81, "change_of_volume_Å3_per_solute_atom": -10.4, "solute_moment_μB": 1.0}, "structure": {"cell": {"a": 3.567, "c": 10.045}, "sites": [["Ca", "1a", 0, 0, 0], ["La", "1d", 0.5, 0.5, 0.5], ["Co", "4i", 0, 0.5, 0.2436], ["B", "2g", 0, 0, 0.3266], ["B", "2h", 0.5, 0.5, 0.1644]], "relaxed_in": "r²SCAN", "starting_structure": "a guess, made by putting other elements into another crystal's structure, and relaxing or resizing it with learned potentials"}, "ground_state": {"method": "r²SCAN", "program": "dft", "energy_above_hull_meV_per_atom": 3, "magnetic_order": "none"}, "notes_on_the_results": {"notes": ["Its heat of solution on Ca is 0.82 eV, counted from ω-Ti (space group P6/mmm, lower in r²SCAN than its usual form). That is for the growth of the host that favours the solute most, with a chemical potential, counted from the element at 0 K, of −0.37 eV for Ca, in equilibrium with solid CaCo₂B₂ from OQMD and solid CaCo₄B₄ from OQMD. The heat would be 1.07 eV on La, 1.34 eV on B2, 1.67 eV on Co and 1.90 eV on B1, in the growth that favours each. So those differences needn't be site preferences. The Ti prefers the site of Ca to that of La by 0.25 eV where the host is grown poorest in Ca or La or B or Co. At saturation the heat on Ca is 2.81 eV, with chemical potentials, counted from the elements at 0 K, of −1.76 eV for Ti and −0.14 eV for Ca, in equilibrium with elemental Co, solid CaCo₂B₂ from OQMD and solid TiB₂ from the Materials Project. That heat depends on how stable solid CaCo₂B₂ really is, for which only a predicted structure was used. The higher the heat at saturation, the less dissolves.", "With the Ti on Ca, relaxing moves the nearest atoms: 10 B by 0.06 Å inwards on average; 8 Co by 0.07 Å inwards; 4 Ca by 0.02 Å inwards. The Ti stays on the site, and as nearest neighbours has 10 B at 2.94 to 3.26 Å, 8 Co at 2.96 Å and 4 Ca at 3.55 Å. By the cell's stress and the host's bulk modulus, each atom of Ti would shrink the crystal by 10.4 Å³, or 82% of a mean atom's volume. For the fixed cell's strain, 0.04 eV has been taken off its energy there. For a large misfit, larger cells changed the heats by up to 0.2 eV in our three tests, and may change them by more. The Ti has a moment of 0.97 μB. A real solute's may fluctuate or be screened, which this calculation can't show, and its size and heat depend on it. The cell has a net moment of 1.04 μB, along the solute's.", "On La the Ti would change the volume by −7.4 Å³, has a moment of 1.38 μB, and has 10 B at 3.02 to 3.39 Å, 8 Co at 3.09 Å and 4 La at 3.47 Å. On B2 it would change the volume by +6.3 Å³, ends 0.54 Å off the site, has next to no moment, and has 4 Co at 2.28 Å and 1 B at 2.53 Å. On Co it would change the volume by +7.1 Å³, has next to no moment, and has 4 B at 2.16 Å and 4 Co at 2.52 Å. On B1 it would change the volume by +6.5 Å³, has next to no moment, and has 4 Co at 2.26 Å.", "No site between the atoms was calculated. Each cell was relaxed again after the Ti had been pushed 0.3 Å off its place, so that no symmetry could hold it. That gained no more than 0.02 eV. A lower form may still have been missed. Zero-point motion and the entropy of vibrations are left out."]}, "run_times": {"this_property": ["Choice of a supercell: 2 s on 16 vCPUs (AMD EPYC).", "r²SCAN single point, 3 runs (10 atoms, 1,176 k-points): 22 to 33 s each on 4 vCPUs (Intel Xeon), summing to 77 s.", "r²SCAN single point, 10 runs (80 atoms): from 68 s (16 k-points, spin-polarised) to 4.1 min (147 k-points) on 16 vCPUs (Intel Xeon), summing to 22 min.", "r²SCAN relaxation in a fixed cell, 17 runs (80 atoms, 16 k-points): from 19 s (4 steps) to 5.2 min (spin-polarised, 5 steps) on 16 vCPUs, summing to 26 min.", "Together these used 13 vCPU-hours.", "Its runs, timed or not, include those on the perfect crystal, but not any shared ones behind its elements' energies and its competing phases."]}}